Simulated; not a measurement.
{"formula": "AgZrF6", "space_group": "P-1", "property": "dielectric response", "method": {"name": "r²SCAN finite displacements for the vibrations and the Born charges, by forces and Berry phases, and HSE06 perturbation theory for the electronic permittivity, at 0 K, in its magnetic order", "program": "dft", "known_error": "In our tests of this method on magnetic insulators in which HSE06 gave a value, most of them with a U, the electronic permittivity was typically 5% from the measured one (12 crystals, whose mean errors reached 10%), and the static one typically 7% (15, many measured at room temperature, whose mean errors reached 21%), but no tested crystal had a moment on a 4d or 5d metal."}, "notes": ["Perturbation theory here doesn't take r²SCAN with spin, so the electronic permittivity is HSE06's, on the same structure.", "The indices and the reflectance, at normal incidence, hold well below the gap and above the vibrations, and the polarisability is by Clausius and Mossotti's relation. A single permittivity is a mean over directions, and the single index and the reflectance follow from the mean electronic permittivity. The principal indices are listed lowest first, and the birefringence is their spread.", "Tensors have x along a and y in the plane of a and b, and a Born tensor is that of the atom at its site's listed position, with a row for each direction of the field. An element's sites are numbered in the structure's order.", "The listed frequencies are harmonic, at Γ and transverse, with each degenerate set given once. Stability away from Γ wasn't calculated.", "The remaining notes are on the crystal's structure and ground state.", "r²SCAN can choose the wrong magnetic order, or give one to a crystal that really has none."], "caution": "Some of these results are doubtful; see the notes after them.", "structure": {"cell": {"a": 5.294, "b": 5.248, "c": 5.757, "alpha": 64.97, "beta": 88.95, "gamma": 61.38}, "sites": [["Ag", "1a", 0, 0, 0], ["Zr", "1f", 0.5, 0, 0.5], ["F", "2i", 0.139, 0.1198, 0.2611], ["F", "2i", 0.2415, 0.1522, 0.7366], ["F", "2i", 0.4237, 0.4489, 0.2774]], "relaxed_in": "r²SCAN", "starting_structure": "a calculated one from the Alexandria database"}, "values": {"static_permittivity": 8.8, "electronic_permittivity": 2.43, "ionic_permittivity": 6.37, "refractive_index": 1.56, "principal_refractive_indices": [1.474, 1.588, 1.614], "birefringence": 0.14, "reflectance_below_the_gap": 0.048, "electronic_polarisability_Å3_per_formula_unit": 9.55, "static_permittivity_tensor": [[7.68, -1.18, -0.02], [-1.18, 9.07, 3.53], [-0.02, 3.53, 9.66]], "electronic_permittivity_tensor": [[2.5, 0.07, -0.05], [0.07, 2.25, 0.14], [-0.05, 0.14, 2.55]], "born_charges_e": [{"site": "Ag", "mean": 2.43, "tensor": [[2.54, 0.39, -0.07], [-0.1, 2.02, 0.28], [-0.11, 0.29, 2.74]]}, {"site": "Zr", "mean": 5.17, "tensor": [[5.3, -0.71, -0.12], [0.69, 4.74, 0.25], [0.13, 0.3, 5.48]]}, {"site": "F1", "mean": -1.29, "tensor": [[-1.65, -0.31, -0.95], [-0.49, -0.79, -0.47], [-1.01, -0.35, -1.44]]}, {"site": "F2", "mean": -1.28, "tensor": [[-1.43, 0.63, 0.88], [0.44, -0.98, -0.5], [0.82, -0.62, -1.44]]}, {"site": "F3", "mean": -1.23, "tensor": [[-0.83, -0.16, 0.17], [-0.24, -1.6, 0.71], [0.17, 0.68, -1.24]]}], "infrared_active_frequencies_cm-1": [65, 121, 138, 142, 158, 168, 203, 298, 317, 445, 453, 516], "permittivity_that_each_adds": [2.24, 0.38, 0.26, 0.46, 0.1, 0.73, 0.33, 0.09, 0.11, 0.66, 0.64, 0.36], "other_optical_frequencies_cm-1": [83, 109, 176, 230, 234, 252, 378, 488, 610], "highest_polar_longitudinal_frequency_cm-1": 646}, "ground_state": {"method": "r²SCAN", "program": "dft", "energy_above_hull_meV_per_atom": 70, "magnetic_order": "antiferromagnetic"}, "notes_on_the_results": {"notes": ["Of the 6.37 that the ions add to the mean permittivity, 2.24 comes from the vibration at 65 cm⁻¹ (kinetic energy 88% F and 11% Ag), 0.73 from that at 168 cm⁻¹ (76% F and 19% Zr) and 0.66 from that at 445 cm⁻¹ (85% F and 13% Zr). The polar vibrations' mean frequency, weighted by what each adds and taken over inverse squares, is 100 cm⁻¹.", "The lowest optical vibration's kinetic energy is 88% F and 11% Ag, and the highest one's 100% F.", "Where the gap without exact exchange is narrow or closed, as it is here, HSE06's electronic permittivity can be far off.", "The structure's symmetry forbids piezoelectricity.", "For comparison, the crystal was relaxed again and calculated wholly in PBEsol, with a U of 5 eV on Ag. Its volume there is 12.7% larger. Its gap on the k-mesh is then 1.82 eV. That gives a mean electronic permittivity of 2.64 and a static one of 7.26, with the lowest vibration at 50 cm⁻¹. That relaxation, and any run in PBEsol with phonons or Berry phases, count in this record's times, but not in its values.", "The remaining notes are on the crystal's structure and ground state.", "Learned potentials relaxed some other structures of this formula and put them higher, and DFT didn't calculate them, so one may still be lower.", "Without a U, the gap in r²SCAN of a compound with moments on an open d shell can be several times too narrow."]}, "run_times": {"this_property": ["r²SCAN finite-difference Γ-point phonons with their ground state, 2 runs (16 atoms, spin-polarised): 11 min (90 k-points) and 51 min (360 k-points) on 16 vCPUs (Intel Xeon).", "r²SCAN single point with Berry-phase polarisation, 25 runs (16 atoms, 196 k-points, spin-polarised): 26 to 83 s each on 16 vCPUs (Intel Xeon), summing to 20 min.", "HSE06 single point (16 atoms, 40 k-points, spin-polarised): 58 s on 16 vCPUs (Intel Xeon).", "HSE06 DFPT permittivity and Born charges with their ground state (16 atoms, 40 k-points, further k-points of its own for the field's response, spin-polarised): 9.5 min on 32 vCPUs (Intel Xeon).", "PBEsol+U single point, 4 runs (16 atoms, spin-polarised): from 13 s (24 k-points, light settings) to 29 s (48 k-points) on 4 vCPUs (Intel Xeon), summing to 87 s.", "PBEsol+U single point (16 atoms, 168 k-points, spin-polarised): 17 s on 16 vCPUs (Intel Xeon).", "PBEsol+U search for the lowest filling of the orbitals, 2 runs (16 atoms, 12 k-points, spin-polarised, light settings): 7 to 18 s each on 4 vCPUs (Intel Xeon).", "PBEsol+U relaxation, 2 runs (16 atoms, spin-polarised): 7 s (32 k-points, 2 steps) and 43 s (48 k-points, 10 steps) on 16 vCPUs (Intel Xeon).", "PBEsol+U single point with band energies, 3 runs (16 atoms, 168 k-points, spin-polarised): from 20 s (bands at 15 k-points) to 36 s (bands at 90 k-points) on 16 vCPUs (Intel Xeon), summing to 89 s.", "PBEsol+U DFPT Γ-point phonons, permittivity and Born charges with their ground state (16 atoms, 60 k-points, further k-points of its own for the field's response, spin-polarised): 4.6 min on 16 vCPUs (Intel Xeon).", "Together these used 29 vCPU-hours."]}}